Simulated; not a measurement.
{"kind": "a ferroelectric domain wall's energy and its barrier to moving", "material": "MgSe", "phase": "wurtzite (P6₃mc), whose non-polar parent has flat hexagonal layers. That phase is assumed, and needn't be the stable one, nor switch in practice", "condition": "a bulk crystal strained across its polar axis, by −3% in both directions, with c relaxed, as in a film", "wall": "180° wall on (10-10), the zigzag inversion boundary IDB*", "method": "Plane-wave PAW DFT at 0 K, with no applied field and no zero-point energy, in our DFT code, whose builds are named with the runs below. The main method is r²SCAN+rVV10, on whose forces the structures were relaxed. The periodic cell has 36 sites and two walls, and is 32 Å long. Its first two vectors are the single domain's, and its third was free, under that domain's own stress, so that the energies are enthalpies. The two domains were joined at a plane and relaxed, from 3 starts. The learned potential PET-MAD then relaxed 15 shaken or shifted copies of one wall, and found no other low form that passed our tests. The step is a climbing elastic band of 7 images, on which one wall moves by 3.54 Å to its next like place, everywhere at once. PET-MAD relaxed 4 starting paths, and DFT 2 of them, with steps that the potential proposed. All that was done again in r²SCAN and PBEsol, each from its own relaxed crystal. The values in LDA and HSE06 are single points on the main method's structures, stretched to each one's own lattice, which tend to agree better than separate relaxations would. Our DFT code's energies are on a 3×5×1 k-mesh through Γ, where the relaxations had it shifted, at a cutoff of 450 eV (300 in HSE06). Its search for lower electronic states was on for each of those points, which were closed shells, without spin. A real wall moves far more easily, by small nuclei and with the help of heat.", "numerical_checks": "In a few early wurtzites and PbTiO₃, VASP's wall energies and barriers on the same structures lay within 3% of these. In 19 walls a search three times as wide changed no energy by over 0.1%, and lowered no barrier by over 3.4 mJ/m² (7%). In short cells of 17 wurtzites and PbTiO₃ the RPA's wall energies lay 3 to 14% over r²SCAN's, and its barriers within 9%. In AgI, CuI and CuBr its energies were 25 to 290% higher, and its barriers up to 41%. In nine fluorites its energies lay within 3%, but for the Pbca wall's, which were about 10 mJ/m² (35 to 71%) lower, and its barriers were up to 54% higher. In longer cells GaN's values moved by under 1%, and the energy and barrier of PbTiO₃'s 90° wall by 1.5 and 11%.", "series": ["The 180° wall on (10-10), the zigzag inversion boundary IDB*, in bulk MgSe that is strained across its polar axis, changing the biaxial strain"], "lab_check": "No measured barrier or binding energy was found, nor any directly measured wall energy, so those are unchecked. The main method met five of six marks on walls' structure and gap, which were set beforehand. At GaN's (10-10) wall one domain's Ga layers lie 7.5 pm along c from the other's N layers, against a measured 8 ± 1 (7% less), and the wall expands by 4.7 pm, against 0 ± 4, which is the miss (1.7% of the planes' spacing; Labat et al., doi:10.1021/acsnano.5b03857). That plane is lower than (11-20), as is seen. The gap there is unchanged within 0.4%, where luminescence suggests a fall of 0.55% (arXiv:1607.04036). That met its mark only barely, so small changes of a gap shouldn't be trusted. In GaN with 31% Sc, the steps between facing columns are 2% larger for the metals, and 15% smaller for N, than those imaged in a film that its authors modelled at that share (arXiv:2312.08645).", "wall_energy_mJ_per_m2": {"r²SCAN+rVV10": 106.0, "r²SCAN": 95.8, "PBEsol": 92.6, "LDA": 103.6, "HSE06": 88.6}, "barrier_to_one_step_mJ_per_m2": {"r²SCAN+rVV10": 245.9, "r²SCAN": 240.9, "PBEsol": 226.5, "LDA": 241.3, "HSE06": 234.4}, "agreement": "The methods agree on the sign of the wall's energy, and span 16% of the largest value. The methods agree on the sign of the barrier, and span 8% of the largest value.", "frame": "The wall lies in the xy plane, with the domain A above it and B below, and a step moves it upwards, so that B grows. From the non-polar parent, A's cations are shifted against its anions towards +x, and B's towards −x, and at a 90° wall both towards +z as well. A row is a line of atoms along x.", "in_r²SCAN+rVV10": {"single_domain": {"lattice_Å": {"a": 4.082, "c": 6.974}, "tensile_stress_GPa": {"a": -2.7, "c": 0.0}, "change_of_polarisation_as_the_wall_passes_by_Berry_phases_µC_per_cm2": 112.4}, "expansion_across_the_wall_pm": 7, "offset_of_A's_cation_lattice_from_B's_along_x_and_y_pm": [127, 0], "rows_across_the_wall": {"columns": "element, height above the wall (Å), shift along x (Å) from the middle of its three anions in the basal plane and the two along c", "rows": ["Mg -5.9 -0.926", "Mg -4.7 -0.934", "Mg -2.4 -0.920", "Mg -1.2 -0.824", "Mg 1.2 0.824", "Mg 2.4 0.920", "Mg 4.7 0.934", "Mg 5.9 0.926", "Mg 8.2 0.928"]}, "bonds_and_charges": {"about": "An ion's neighbours are the counter-ions within 1.27 times the mean of its three shortest bonds.", "in_a_domain": {"Mg": {"ions_by_number_of_neighbours": {"4": 2}, "shortest_mean_longest_bond_Å": [2.533, 2.54, 2.559], "least_and_most_Bader_charge": [1.65, 1.65]}, "Se": {"least_and_most_Bader_charge": [-1.65, -1.65]}}, "within_2.9_Å_of_the_wall": {"Mg": {"ions_by_number_of_neighbours": {"4": 4}, "shortest_mean_longest_bond_Å": [2.512, 2.532, 2.572], "least_and_most_Bader_charge": [1.65, 1.65]}, "Se": {"least_and_most_Bader_charge": [-1.65, -1.65]}}, "the_same_at_the_top_of_the_step": {"Mg": {"ions_by_number_of_neighbours": {"3": 1, "4": 2}, "shortest_mean_longest_bond_Å": [2.474, 2.514, 2.602], "least_and_most_Bader_charge": [1.65, 1.65]}, "Se": {"least_and_most_Bader_charge": [-1.66, -1.64]}}}, "step": {"wall's_area_in_the_cell_Å2": 28.5, "images'_energies_meV": [0, 198, 437, 334, 212, 334, 437, 193, 0], "share_of_the_step's_dipole_by_formal_charges": [0.0, 0.11, 0.28, 0.4, 0.5, 0.6, 0.72, 0.9, 1.0], "furthest_move": "Mg, by 1.24 Å", "order": "The cell's 2 moving rows go one after another.", "field_that_would_tilt_every_image_below_the_start_to_first_order_MV_per_cm": 27.0}}, "in_r²SCAN": {"lattice_Å": {"a": 4.095, "c": 6.991}, "tensile_stress_GPa": {"a": -2.8, "c": 0.0}, "change_of_polarisation_as_the_wall_passes_by_Berry_phases_µC_per_cm2": 111.4}, "in_PBEsol": {"lattice_Å": {"a": 4.094, "c": 6.98}, "tensile_stress_GPa": {"a": -2.4, "c": 0.0}, "change_of_polarisation_as_the_wall_passes_by_Berry_phases_µC_per_cm2": 111.3}, "band_edges": {"about": "On the k-mesh, with the potentials lined up in the middles of the domains.", "r²SCAN+rVV10": {"gap_of_a_single_domain_eV": 3.361, "gap_of_the_cell_with_walls_eV": 3.405, "shifts_of_its_valence_and_conduction_edges_eV": [-0.01, 0.04]}, "HSE06": {"gap_of_a_single_domain_eV": 3.655, "gap_of_the_cell_with_walls_eV": 3.703, "shifts_of_its_valence_and_conduction_edges_eV": [-0.01, 0.04]}}, "structure_in_r²SCAN+rVV10": {"about": "The atoms within 5.5 Å of the plane where the domains were joined, in Å.", "cell": [[6.974, 0.0, 0.0], [0.0, 4.082, 0.0], [0.0, 2.041, 31.971]], "atoms": ["Mg 2.746 0.000 -4.764", "Se 0.189 0.001 -4.724", "Mg -0.732 0.000 -2.357", "Se 3.695 0.000 -2.412", "Mg 2.739 2.041 -1.289", "Se 0.168 2.041 -1.202", "Mg 0.540 2.041 1.303", "Se 3.111 2.041 1.218", "Mg 4.011 4.082 2.373", "Se -0.416 4.082 2.426", "Mg 0.533 4.082 4.777", "Se 3.091 4.083 4.741"]}, "run_times": ["r²SCAN+rVV10 relaxation of the unit cell in our DFT code, with starts or steps proposed by the learned potential PET-MAD, and its Berry phases, 2 runs (4 atoms): 32 to 45 s each on 8 vCPUs (AMD EPYC).", "r²SCAN+rVV10 relaxations and elastic bands of a clean wall in our DFT code, with starts or steps proposed by the learned potential PET-MAD (36 atoms): 458 s on 16 vCPUs (AMD EPYC).", "r²SCAN+rVV10 single points in our DFT code, with a search for lower electronic states (36 atoms): 128 s on 16 vCPUs (Intel Xeon).", "LDA relaxation of the unit cell in our DFT code, with starts or steps proposed by the learned potential PET-MAD, and its Berry phases, 2 runs (4 atoms): 45 to 144 s each on 8 vCPUs (Intel Xeon).", "LDA single points in our DFT code, with a search for lower electronic states (36 atoms): 43 s on 16 vCPUs (Intel Xeon).", "HSE06 relaxation of the unit cell in our DFT code, with starts or steps proposed by the learned potential PET-MAD, 2 runs (4 atoms): 87 to 109 s each on 8 vCPUs (Intel Xeon).", "HSE06 single points in our DFT code, with a search for lower electronic states (36 atoms): 563 s on 16 vCPUs (AMD EPYC).", "r²SCAN relaxation of the unit cell in our DFT code, with starts or steps proposed by the learned potential PET-MAD, and its Berry phases, 2 runs (4 atoms): 40 to 87 s each on 8 vCPUs (AMD EPYC, Intel Xeon).", "r²SCAN relaxations and elastic bands of a clean wall in our DFT code, with starts or steps proposed by the learned potential PET-MAD (36 atoms): 834 s on 16 vCPUs (Intel Xeon).", "r²SCAN single points in our DFT code, with a search for lower electronic states (36 atoms): 31 s on 16 vCPUs (AMD EPYC).", "PBEsol relaxation of the unit cell in our DFT code, with starts or steps proposed by the learned potential PET-MAD, and its Berry phases, 2 runs (4 atoms): 23 to 66 s each on 8 vCPUs (AMD EPYC, Intel Xeon).", "PBEsol relaxations and elastic bands of a clean wall in our DFT code, with starts or steps proposed by the learned potential PET-MAD (36 atoms): 1,615 s on 16 vCPUs (Intel Xeon).", "PBEsol single points in our DFT code, with a search for lower electronic states (36 atoms): 73 s on 16 vCPUs (Intel Xeon)."]}